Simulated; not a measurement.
{"material": "amorphous Al₇₆La₂₄ oxide", "family": "silicate glasses and oxynitrides", "design": {"base": "Al", "second": "La", "second_percent": 24, "third": null, "third_percent": 0, "fourth": null, "fourth_percent": 0, "nitrogen": 0}, "nominal_atomic_percent": {"Al": 30.4, "La": 9.6, "O": 60.0}, "method": "One cell of this glass, which learned potentials quenched from the melt and DFT then relaxed. One cell's values scatter about the glass's. Springs kept the hot anions from pairing. So fast a quench leaves more disorder than a real glass has, and the composition may really crystallise or unmix. VASP then calculated the cells in r²SCAN+rVV10 at one k-point, without spin. A cell counts as relaxed if no force is over 0.15 eV/Å. A learned potential proposes how the ions follow a strain or a field, and directions in which it slides are pinned. That can leave one cell's modulus a fifth too high. The moduli are Voigt's averages, an upper bound. Neighbours are counted within 1.32 times the cation's usual distance to its three nearest anions, and their means are over the cations. The mean bond length averages each kind of bond's median. The formation energy is from the elements' crystals and molecules, whose runs had their own cutoff and k-meshes, with no correction. The electrons' responses are plain r²SCAN's. The spectrum is of independent electrons on a finer mesh, with the empty bands raised by HSE06's shift. Tauc's line is fitted where α is 30,000 to 200,000 per cm, and no gap is given where it ends well below the cells' lowest transitions. The index is at 633 nm, from ε∞ in a finite field, with that spectrum's dispersion.", "check_against_measurements": {"summary": "Against measurements on dense films and bulk glasses of oxides and oxynitrides, this method's mean error, and its root-mean-square error in a change, were: density 1% low and 5% (45 cases); Young's modulus 18% low and 21% (29 cases); index 1% high and 3% (34 cases); dielectric constant κ 3% low and 37% (76 cases); Tauc gap 13% low and 23% (31 cases, and 1 with no value). Over amorphous materials of all sorts, they were 1% high and 2% for 50 bond lengths, and 1% high and 13% for 53 coordination numbers. No formation energy or thermal conductivity was compared.", "properties": {"density": {"bar": "met", "least_change_taken_as_resolved": "12%"}, "Young's modulus": {"bar": "missed, with an error in a change of 21% (23% among films), against a bar of 11% and 64% for predicting no change", "least_change_taken_as_resolved": "26%"}, "refractive index": {"bar": "missed, with an error in a change of 4.1% among films, against a bar of 3.5% and 19% for predicting no change", "least_change_taken_as_resolved": "7%"}, "dielectric constant κ": {"bar": "missed, with an error in a change of 37% (45% among films), against a bar of 15% and 90% for predicting no change", "least_change_taken_as_resolved": "57%"}, "Tauc gap": {"bar": "missed, with an error in a change of 23%, against a bar of 9% and 39% for predicting no change", "least_change_taken_as_resolved": "26%"}, "mean bond length": {"bar": "missed, with an error in a change of 2.7% among films, against a bar of 2% and 22% for predicting no change", "least_change_taken_as_resolved": "4%"}, "mean coordination number": {"bar": "missed, with an error in a change of 13% (15% among films), against a bar of 10% and 69% for predicting no change", "least_change_taken_as_resolved": "17%"}}}, "atoms_in_the_cell": {"Al": 30, "La": 10, "O": 60}, "density_g_per_cm3": 4.204, "youngs_modulus_gpa": 118.249, "mean_coordination": 5.225, "mean_bond_length_angstrom": 2.049, "formation_energy_ev_per_atom": -3.36, "bulk_modulus_gpa": 95.531, "shear_modulus_gpa": 45.702, "failures": [], "structure_from_the_learned_potential": {"cubic_cell_side_angstrom": 10.758, "positions_angstrom": {"Al": [[7.985, 1.497, 1.762], [1.428, 8.977, 1.291], [1.723, 9.049, 6.793], [3.314, 6.94, 1.104], [9.464, 9.15, 5.392], [9.555, 4.351, 8.749], [8.036, 7.125, 3.79], [10.43, 9.416, 8.502], [5.736, 1.163, 9.217], [8.494, 4.255, 0.764], [4.991, 9.159, 7.756], [1.099, 10.558, 3.996], [6.165, 9.263, 5.218], [6.281, 3.974, 7.673], [0.759, 6.5, 7.428], [8.641, 0.771, 4.24], [3.172, 2.054, 3.618], [2.774, 0.127, 9.214], [7.437, 9.44, 9.718], [2.551, 4.083, 2.113], [8.945, 9.163, 1.378], [2.026, 7.762, 4.327], [3.371, 10.526, 1.511], [4.794, 8.085, 3.17], [4.795, 2.159, 1.109], [2.572, 7.361, 9.242], [0.922, 2.572, 5.588], [0.818, 1.836, 8.099], [10.466, 3.35, 2.885], [5.676, 0.53, 3.075]], "La": [[8.675, 4.182, 5.471], [7.703, 7.077, 7.452], [4.124, 1.56, 6.561], [5.723, 4.581, 3.093], [0.077, 1.295, 0.362], [10.683, 6.496, 1.23], [8.377, 1.105, 7.459], [6.247, 6.609, 10.694], [3.14, 3.94, 9.509], [4.226, 6.063, 6.455]], "O": [[3.15, 3.79, 3.754], [10.474, 1.823, 6.619], [10.559, 0.366, 8.937], [5.094, 0.222, 1.355], [1.49, 7.178, 5.974], [6.138, 2.099, 7.753], [10.587, 9.394, 6.707], [7.592, 8.564, 0.431], [1.984, 9.431, 5.016], [8.173, 3.678, 7.835], [7.744, 5.416, 3.809], [0.913, 8.08, 8.439], [2.112, 10.618, 7.589], [5.373, 10.331, 6.469], [5.749, 7.905, 6.464], [1.549, 10.477, 2.311], [8.05, 1.984, 5.359], [3.392, 8.276, 7.847], [4.04, 3.844, 1.185], [7.901, 9.978, 5.557], [9.62, 4.637, 2.084], [0.145, 3.731, 4.543], [9.005, 7.829, 2.534], [10.1, 10.391, 4.247], [6.469, 7.876, 3.946], [10.027, 5.621, 7.522], [6.92, 4.833, 1.145], [6.293, 2.285, 2.116], [6.358, 5.572, 8.547], [10.748, 3.126, 9.094], [4.727, 1.591, 4.266], [3.251, 1.556, 1.956], [4.486, 10.722, 8.817], [4.409, 3.959, 7.665], [1.773, 1.396, 4.505], [1.082, 3.117, 1.825], [2.388, 10.205, 0.016], [2.012, 2.765, 6.941], [3.692, 7.207, 4.335], [4.921, 2.32, 10.153], [2.133, 5.846, 8.315], [8.918, 0.123, 1.094], [8.654, 2.563, 0.472], [7.41, 0.283, 3.106], [6.167, 8.518, 8.931], [8.774, 8.928, 8.669], [6.294, 4.725, 6.003], [5.049, 9.777, 3.83], [1.883, 7.631, 0.135], [10.533, 8.941, 0.603], [3.925, 6.543, 10.179], [2.136, 1.749, 9.416], [4.911, 6.675, 1.98], [2.168, 5.694, 1.686], [3.487, 8.705, 1.873], [9.348, 1.981, 2.998], [9.133, 5.275, 10.202], [8.947, 7.474, 5.3], [1.11, 7.891, 2.844], [7.225, 0.37, 9.504]]}}, "structure_relaxed_by_dft": {"cubic_cell_side_angstrom": 10.765, "positions_angstrom": {"Al": [[7.985, 1.501, 1.77], [1.438, 8.983, 1.304], [1.722, 9.062, 6.8], [3.299, 6.941, 1.09], [9.468, 9.157, 5.398], [9.579, 4.348, 8.758], [8.031, 7.127, 3.794], [10.438, 9.418, 8.496], [5.733, 1.157, 9.216], [8.518, 4.262, 0.768], [4.991, 9.162, 7.756], [1.103, 10.573, 4.013], [6.17, 9.272, 5.213], [6.284, 3.99, 7.687], [0.755, 6.503, 7.427], [8.648, 0.775, 4.254], [3.17, 2.063, 3.62], [2.779, 0.116, 9.229], [7.452, 9.44, 9.71], [2.543, 4.08, 2.099], [8.944, 9.168, 1.382], [2.028, 7.762, 4.338], [3.382, 10.529, 1.518], [4.789, 8.086, 3.17], [4.799, 2.158, 1.095], [2.561, 7.372, 9.243], [0.929, 2.572, 5.606], [0.832, 1.819, 8.112], [10.474, 3.344, 2.893], [5.669, 0.533, 3.075]], "La": [[8.689, 4.212, 5.486], [7.699, 7.07, 7.452], [4.13, 1.548, 6.554], [5.721, 4.585, 3.062], [0.069, 1.257, 0.376], [10.677, 6.518, 1.224], [8.386, 1.133, 7.472], [6.231, 6.624, 10.693], [3.11, 3.935, 9.516], [4.207, 6.085, 6.477]], "O": [[3.163, 3.804, 3.736], [10.495, 1.818, 6.635], [10.567, 0.358, 8.94], [5.107, 0.219, 1.346], [1.493, 7.174, 5.975], [6.137, 2.118, 7.766], [10.602, 9.393, 6.704], [7.614, 8.552, 0.411], [1.991, 9.434, 5.024], [8.184, 3.677, 7.853], [7.742, 5.415, 3.811], [0.914, 8.083, 8.434], [2.099, 10.631, 7.605], [5.377, 10.334, 6.466], [5.749, 7.915, 6.466], [1.567, 10.478, 2.331], [8.069, 2.007, 5.366], [3.384, 8.291, 7.846], [4.037, 3.841, 1.171], [7.906, 9.994, 5.549], [9.646, 4.642, 2.09], [0.146, 3.728, 4.556], [9.005, 7.843, 2.546], [10.113, 10.406, 4.259], [6.465, 7.884, 3.943], [10.031, 5.61, 7.515], [6.941, 4.855, 1.134], [6.292, 2.296, 2.109], [6.398, 5.571, 8.594], [0.011, 3.125, 9.103], [4.725, 1.592, 4.27], [3.274, 1.55, 1.968], [4.487, 10.716, 8.812], [4.416, 3.999, 7.684], [1.782, 1.401, 4.523], [1.088, 3.079, 1.844], [2.388, 10.218, 0.029], [2.027, 2.761, 6.956], [3.696, 7.207, 4.342], [4.9, 2.309, 10.143], [2.122, 5.851, 8.326], [8.896, 0.117, 1.098], [8.67, 2.566, 0.49], [7.403, 0.307, 3.125], [6.17, 8.525, 8.93], [8.781, 8.925, 8.653], [6.317, 4.783, 6.04], [5.042, 9.784, 3.825], [1.881, 7.653, 0.124], [10.544, 8.97, 0.626], [3.921, 6.562, 10.168], [2.144, 1.738, 9.428], [4.888, 6.662, 1.983], [2.145, 5.671, 1.611], [3.495, 8.702, 1.864], [9.351, 1.98, 3.005], [9.178, 5.273, 10.217], [8.935, 7.479, 5.308], [1.132, 7.876, 2.843], [7.223, 0.363, 9.498]]}}, "run_times": ["melt and quench on the learned potential PET-MAD-S 1.6 (with VASP's single points, to correct its pressure), 5 runs (100 atoms): 2,953 to 6,976 s each on 4 vCPUs (AMD EPYC, Intel Xeon).", "r²SCAN+rVV10 relaxation in VASP, 6 runs (100 atoms): 258 to 905 s each on 16 vCPUs (AMD EPYC, Intel Xeon).", "r²SCAN response to a field in VASP, 4 runs (100 atoms): 835 to 1,955 s each on 16 vCPUs (AMD EPYC, Intel Xeon).", "r²SCAN+rVV10 force constants in VASP, 4 runs (100 atoms): 545 to 997 s each on 16 vCPUs (AMD EPYC, Intel Xeon).", "r²SCAN+rVV10 elastic constants in VASP, 6 runs (100 atoms): 880 to 1,520 s each on 16 vCPUs (AMD EPYC, Intel Xeon).", "HSE06 levels in VASP, 4 runs (100 atoms): 129 to 681 s each on 16 vCPUs (AMD EPYC, Intel Xeon).", "r²SCAN optical spectrum in VASP, 4 runs (100 atoms): 625 to 1,635 s each on 16 vCPUs (AMD EPYC, Intel Xeon).", "melt and quench on the learned potential PET-MAD-S 1.6 (100 atoms): 7,031 s on 4 vCPUs (AMD EPYC)."]}